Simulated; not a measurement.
{"formula": "BaMnSe3", "space_group": "P6_3/mmc", "property": "orbital make-up of the electronic states", "method": {"name": "r²SCAN+rVV10, with Löwdin's projections of the states", "program": "our DFT code", "known_error": "In our tests on 61 crystals, our DFT code and VASP agreed within 0.05 eV on a centre and 1 point on a share nine times in ten, but another choice of orbitals often changes a share by 10 to 60% of itself, and typically moves a centre by 0.1 eV, or by 0.3 for an early metal's d and 0.7 for a metal's p."}, "notes": ["Our DFT code projects the states on free atoms' orbitals, made orthogonal by Löwdin's method, and our own script averages over energy, so counts and shares are approximate.", "A shell's centre is the mean energy of the middle 80% of its filled states, over all its element's atoms, and its marks are the means around their 10% and 90% points. Its count includes its share of the bonds, so a formally empty shell has one too.", "Energies are from the Fermi level, and states are counted down to −12 eV, or −17 for Ba 5p and Se 4p. A shell may have gaps between its marks, so its centre is a mean and needn't be a level. Weight in a distant band can pull a mark far out, and the centre too.", "Densities of states are of both spins, and are converged to about 5%, except beside narrow peaks and in dips. Those at the Fermi level are averaged over about 0.1 eV, so beside a steep edge they take in its tail.", "The rest of the states lies in shells that aren't named, such as most elements' outer s, or in no orbital, as between the atoms. Most metals' empty p shells aren't projected on, so their neighbours' counts and shares take in part of that weight.", "The empty d shell of Ba is projected on for the shares, and not for the counts.", "The d shell of Ba is wide enough to take in part of the neighbours' states, so its weight at the Fermi level can be too high.", "These states are calculated without spin–orbit coupling, which would split Ba 5p and Se 4p.", "The remaining notes are on the crystal's structure and ground state.", "r²SCAN+rVV10 can give a metal moments that are too large, or that the real one lacks, and can choose the wrong order."], "caution": "The crystal's structure or ground state is in some doubt; see the notes after the results.", "values": {"filled_shells": {"Ba 5p": {"electrons_per_atom": 6.0, "centre_eV": -13.34, "lower_mark_eV": -13.9, "upper_mark_eV": -12.6}, "Mn 3d": {"electrons_per_atom": 5.3, "centre_eV": -3.59, "lower_mark_eV": -4.8, "upper_mark_eV": -2.0}, "Se 4p": {"electrons_per_atom": 4.8, "centre_eV": -2.76, "lower_mark_eV": -4.9, "upper_mark_eV": -0.7}}, "states_at_the_fermi_level_per_eV_per_atom": 0.078, "mean_states_per_eV_per_atom_in_ranges_from_the_fermi_level": {"−1.5 to 0 eV": 0.55, "−0.3 to 0 eV": 0.17, "0 to 0.3 eV": 0.33, "0 to 1.5 eV": 0.42}, "shares_at_the_fermi_level_percent": {"Se 4p": 65, "Mn 3d": 23, "Ba 5d": 9, "the rest": 3}, "states_at_the_fermi_level_per_eV_per_atom_of_its_element": {"Ba 5d": 0.034, "Mn 3d": 0.091, "Se 4p": 0.085}}, "structure": {"cell": {"a": 6.93, "c": 6.011}, "sites": [["Ba", "2c", "1/3", "2/3", 0.25], ["Mn", "2a", 0, 0, 0], ["Se", "6h", 0.8353, 0.6706, 0.25]], "relaxed_in": "r²SCAN+rVV10", "starting_structure": "a calculated one from the Alexandria database"}, "ground_state": {"method": "r²SCAN+rVV10", "program": "our DFT code", "energy_above_hull_meV_per_atom": 29, "magnetic_order": "antiferromagnetic"}, "notes_on_the_results": {"notes": ["Within 1.5 eV of the Fermi level the density of states, per eV and atom and averaged over about 0.1 eV, is highest (1.35) at the upper end of that range. Within 1.5 eV of the Fermi level it is lowest (0.018) at +1.15 eV.", "The remaining notes are on the crystal's structure and ground state.", "A non-collinear magnetic order, of which none was calculated, is likely to be lower.", "In its magnetic order, a distortion strains the crystal by up to 0.2%, which is averaged out in the structure that is given.", "The ground state's bands, in r²SCAN+rVV10, touch or overlap only slightly, and that functional can close a real gap."]}, "run_times": {"this_property": ["Our DFT code, r²SCAN+rVV10 single point with density of states, 2 runs (20 atoms, 75 k-points, 660-point k-mesh for the density of states, spin-polarised): 1.8 to 2.2 min each on 16 vCPUs (AMD EPYC).", "Of these, the runs added for the analysis of the shells (methods run: r²SCAN+rVV10) used 35 vCPU-minutes.", "Of these, the runs added for the analysis of the Fermi level (methods run: r²SCAN+rVV10) used 28 vCPU-minutes.", "A calculation may also rest on runs that weren't added for it."]}}